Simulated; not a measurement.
{"formula": "VS2", "space_group": "P6_3/mmc", "property": "effective masses", "method": {"name": "r²SCAN+rVV10 without spin–orbit coupling or phonons, as the bare bands' conductivity masses, averaged over each edge's carriers at 300 K", "program": "The DFT code and BoltzTraP2 26.3.1", "known_error": "We have no test on magnets, whose masses depend strongly on the functional."}, "notes": ["A carrier's mass is the harmonic mean over directions.", "The distance to the next band is the least at one k-point, among the states within 0.1 eV of the edge.", "The moments are held in their order, which a real crystal may have lost at 300 K. Another order, even of nearly the same energy, can halve or double a heavy mass.", "Values are capped at 50 mₑ. A heavier mass is only rough, and the interpolation's noise can make it far too light.", "The remaining notes are on the crystal's structure and ground state.", "r²SCAN+rVV10 can choose the wrong magnetic order, or give one to a crystal that really has none."], "caution": "Some of these results are doubtful; see the notes after them.", "values": {"electron_mass_mₑ": 2.2, "electron_masses_by_direction_mₑ": {"in the ab plane": 1.5, "along c": "over 50"}, "electron_density_of_states_mass_mₑ": 8.2, "effective_density_of_conduction_states_at_300_K_per_cm3": 5.9e+20, "conduction_bottom_at": "L", "distance_to_the_next_conduction_band_of_its_spin_eV": 0.0, "hole_mass_mₑ": 1.1, "hole_masses_by_direction_mₑ": {"in the ab plane": 0.72, "along c": "over 50"}, "hole_density_of_states_mass_mₑ": 3.5, "effective_density_of_valence_states_at_300_K_per_cm3": 1.6e+20, "valence_top_at": "A", "distance_to_the_next_valence_band_of_its_spin_eV": 0.0}, "structure": {"cell": {"a": 3.247, "c": 12.808}, "sites": [["V", "2a", 0, 0, 0], ["S", "4f", "1/3", "2/3", 0.1113]], "relaxed_in": "r²SCAN+rVV10", "starting_structure": "a calculated one from the Alexandria database"}, "ground_state": {"method": "r²SCAN+rVV10", "program": "dft", "energy_above_hull_meV_per_atom": 56, "magnetic_order": "antiferromagnetic"}, "notes_on_the_results": {"notes": ["Electrons, whose edge lies at L: 1.47 mₑ in the ab plane and 440 along c, with a harmonic mean of 2.21. Their density-of-states mass, with all bands and valleys, is 8.20 mₑ. At the edge's own wavevector, the next band of its spin lies 0.03 eV higher. Among the states within 0.1 eV of the edge, that vertical distance falls to zero.", "Holes, whose edge lies at A: 0.72 mₑ in the ab plane and 1400 along c, with a harmonic mean of 1.07. Their density-of-states mass, with all bands and valleys, is 3.47 mₑ. Two bands of one spin meet at the edge, to within 5 meV.", "HSE06 puts the conduction bottom at A, so the electrons' masses may differ from these.", "The gap of these bands, 0.11 eV, is well under HSE06's, 0.58, but HSE06 can overstate the gaps of such compounds, so either may be the nearer.", "The real crystal may be a metal, without these band edges.", "The remaining notes are on the crystal's structure and ground state.", "Another structure of this formula, one from the Materials Project in space group P6_3/mmc too but with its atoms arranged differently, lies 42 meV per atom below the crystal.", "Calculated moments can open a gap as narrow as this crystal's in one that is really a metal, as r²SCAN's do in TaSe₂, though a real gap may also be wider."]}, "run_times": {"this_property": ["r²SCAN+rVV10 single point with band energies, 6 runs (6 atoms, 1,024 k-points, spin-polarised): from 8 s (bands at 243 k-points) to 16 s (bands at 1 k-point) on 16 vCPUs, summing to 74 s.", "BoltzTraP2, band interpolation and Boltzmann transport (6 atoms, 12 bands, 531 irreducible k-points): 24 s on 4 vCPUs (AMD EPYC).", "Together these used 21 vCPU-minutes."]}}